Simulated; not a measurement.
{"formula": "C6H10CdCl4N2", "space_group": "P2_1/c", "property": "Seebeck coefficient against doping and temperature", "of": {"carriers": "holes"}, "method": {"name": "Boltzmann equation at a constant relaxation time, on HSE06's bands with spin–orbit coupling, as our own script fitted them to its levels and r²SCAN's", "program": "The DFT code and BoltzTraP2 26.3.1", "known_error": "In our only tests with gaps over 1 eV in r²SCAN, on three oxides and TiCoSb, whose gaps reach 2.2 eV, it fell short of all 14 measured coefficients, typically by a third. Our checks add no k-points between the lines that a note describes, so a value can occasionally be off by several times what they show, above all where many bands cross near an edge, as in a supercell."}, "notes": ["Each mass is that of one parabolic band with as many holes and the same conductivity or Seebeck coefficient.", "The values without an axis are for grains of all orientations side by side. In so low a symmetry the axes are the conductivity's principal ones, which are found anew at each doping and temperature.", "While one sign of carrier conducts, the coefficient depends on how the relaxation time changes with energy, and not on its length. The second set of values has scattering in proportion to the density of states, which in doped crystals missed measurements by more, nearly always falling short, and sometimes had the wrong sign.", "Doping only moves the Fermi level in the static crystal's bands, which is crude at 10²¹ per cm³. Phonon drag and polarons are left out, and whether the crystal can be so doped or so heated isn't calculated.", "The remaining notes are on the crystal's structure and ground state.", "The gap in r²SCAN+rVV10 is typically 20 to 30% too narrow, by our tests."], "values": {"net_doping_per_cm3": [1e+18, 1e+19, 1e+20, 1e+21], "seebeck_coefficient_microvolt_per_K": {"300 K": [532, 336, 163, 69], "600 K": [654, 456, 266, 109], "900 K": [717, 518, 323, 143]}, "seebeck_coefficient_with_scattering_by_density_of_states_microvolt_per_K": {"300 K": [462, 266, 93, -7], "600 K": [564, 366, 176, 28], "900 K": [630, 432, 238, 65]}, "seebeck_coefficient_by_axis_microvolt_per_K": {"best conducting": {"300 K": [529, 333, 155, 29], "600 K": [624, 426, 232, 133], "900 K": [673, 475, 278, 158]}, "second": {"300 K": [534, 339, 171, 97], "600 K": [678, 481, 293, 57], "900 K": [738, 540, 344, 175]}, "third": {"300 K": [536, 341, 172, 87], "600 K": [679, 481, 293, 138], "900 K": [748, 550, 355, 87]}}, "conductivity_over_relaxation_time_1e18_per_ohm_m_s": {"300 K": [0.021, 0.21, 1.9, 13], "600 K": [0.015, 0.15, 1.4, 10], "900 K": [0.011, 0.11, 1.1, 8.3]}, "conductivity_over_relaxation_time_by_axis_1e18_per_ohm_m_s": {"best conducting": {"300 K": [0.032, 0.32, 2.9, 15], "600 K": [0.021, 0.2, 1.9, 11], "900 K": [0.012, 0.12, 1.2, 9.2]}, "second": {"300 K": [0.016, 0.16, 1.5, 13], "600 K": [0.013, 0.13, 1.3, 10], "900 K": [0.011, 0.11, 1.1, 8.4]}, "third": {"300 K": [0.014, 0.14, 1.3, 11], "600 K": [0.012, 0.12, 1.1, 9.7], "900 K": [0.0097, 0.097, 0.95, 7.3]}}, "fermi_level_below_the_valence_band_top_eV": {"300 K": [-0.09, -0.03, 0.04, 0.18], "600 K": [-0.26, -0.14, -0.01, 0.15], "900 K": [-0.46, -0.28, -0.1, 0.11]}, "conductivity_mass_in_electron_masses": {"300 K": [1.3, 1.4, 1.5, 2.2], "600 K": [1.8, 1.9, 1.9, 2.7], "900 K": [2.6, 2.6, 2.7, 3.4]}, "seebeck_mass_in_electron_masses": {"300 K": [1.3, 1.4, 1.5, 2.4], "600 K": [1.7, 1.7, 1.8, 2.0], "900 K": [1.9, 1.9, 1.9, 1.9]}, "highest_power_factor_over_relaxation_time_1e10_W_per_m_K2_s": {"300 K": 6.4, "600 K": 14, "900 K": 18}, "doping_at_that_power_factor_per_cm3": {"300 K": 7e+20, "600 K": 5e+20, "900 K": 6e+20}, "seebeck_coefficient_at_that_power_factor_microvolt_per_K": {"300 K": 81, "600 K": 155, "900 K": 177}, "with_a_coefficient_of_at_least_100_microvolt_per_K": {"highest_power_factor_over_relaxation_time_1e10_W_per_m_K2_s": {"300 K": 6.0}, "doping_at_that_power_factor_per_cm3": {"300 K": 4e+20}, "seebeck_coefficient_at_that_power_factor_microvolt_per_K": {"300 K": 100}}, "gap_of_these_bands_eV": 4.91}, "structure": {"cell": {"a": 10.398, "b": 7.354, "c": 7.246, "beta": 94.05}, "sites": [["N", "4e", 0.2376, 0.0348, 0.5696], ["H", "4e", 0.177, 0.552, 0.9916], ["H", "4e", 0.2102, 0.1682, 0.5386], ["H", "4e", 0.2235, 0.0182, 0.7095], ["H", "4e", 0.3356, 0.6892, 0.8257], ["H", "4e", 0.4327, 0.2156, 0.7382], ["Cd", "2a", 0, 0, 0], ["C", "4e", 0.3731, 0.0134, 0.5354], ["C", "4e", 0.4081, 0.6079, 0.9016], ["C", "4e", 0.4629, 0.1216, 0.6346], ["Cl", "4e", 0.0356, 0.6979, 0.8066], ["Cl", "4e", 0.2436, 0.0457, 1.0045]], "relaxed_in": "r²SCAN+rVV10", "starting_structure": "a measured one from the Crystallography Open Database"}, "ground_state": {"method": "r²SCAN+rVV10", "program": "dft", "energy_above_hull_meV_per_atom": 124, "magnetic_order": "none"}, "notes_on_the_results": {"notes": ["The bands are r²SCAN's, corrected by a fit to HSE06's own levels at 35 k-points. Near the edges the fit misses a point that is left out of it by about 5 meV, on average.", "The bands have a gap of 4.91 eV, against a gap of 4.20 eV in r²SCAN with spin–orbit coupling.", "Within 0.3 eV of their top, the valence bands have maxima at Γ (one valley), at the zone-boundary point k = (0.5, 0.5, −0.5) (one valley, 0.18 eV lower) and at Γ (one valley, 0.25 eV lower). Here k is in the reciprocal axes of the conventional cell. Valleys with a barrier of under 15 meV between them count as one. Where two bands cross, the interpolation can make the crossing look like a valley.", "The sums count the calculated bands' states within 1.2 eV of the band edges, with BoltzTraP2's limit on the Fermi function's argument (fd._FD_XMAX) set to 60. For the second set, our script finds the mean squared velocity at each energy in bins of 0.005 meV, on up to eight randomly shifted k-meshes.", "BoltzTraP2 interpolated the bands from 346 k-points that symmetry leaves distinct, and misses further points near the edges by about 1 meV. The crystal's lattice planes lie up to 10.4 Å apart, so each k-point near a band edge was put on a line of 12 across the zone, at right angles to those planes. As a check, the sums were repeated with lines of half as many, and with a Fourier series that is smoother from one line to the next, each time with other random shifts. That changes the given tables of Seebeck coefficients and conductivities by 1% or less, with a coefficient's size taken as at least 86 μV/K and at most 500.", "The highest power factor is sought among the dopings of 10¹⁷ to 10²¹ per cm³ that give the coefficient the carriers' own sign, and leave the Fermi level within 0.5 eV of the gap. At 300 K its coefficient is under 100 μV/K in size, so the carriers' own conduction of heat would leave a poor thermoelectric."]}, "run_times": {"this_property": ["r²SCAN single point, 2 runs (46 atoms): 9 s (24 k-points) and 15 s (72 k-points) on 16 vCPUs.", "r²SCAN single point with band energies, 2 runs (46 atoms, 24 k-points): 11 s (bands at 20 k-points) and 16 s (bands at 53 k-points) on 16 vCPUs (AMD EPYC).", "r²SCAN+SOC single point with band energies, 6 runs (46 atoms, 24 k-points): from 15 s (bands at 13 k-points) to 97 s (bands at 55 k-points) on 16 vCPUs, summing to 4.0 min.", "Gaussian-process model of a hybrid's correction to the bands, 3 runs: 1 to 2 s each on 4 vCPUs (Intel Xeon), summing to 5 s.", "HSE06+SOC single point with band energies, 3 runs (46 atoms, 8 k-points, light settings): from 2.8 min (bands at 9 k-points) to 4.0 min (bands at 12 k-points) on 32 vCPUs (Intel Xeon), summing to 9.8 min.", "r²SCAN+SOC single point with band energies, 3 runs (46 atoms, 24 k-points): from 76 s (bands at 76 k-points) to 3.2 min (bands at 75 k-points) on 16 vCPUs (Intel Xeon), summing to 7.5 min.", "BoltzTraP2, band interpolation and Boltzmann transport, 3 runs (46 atoms, 22 bands): from 16 s (346 irreducible k-points) to 19 s (187 irreducible k-points) on 4 vCPUs (Intel Xeon), summing to 52 s.", "BoltzTraP2, band interpolation and search for valleys (46 atoms, 22 bands, 125 irreducible k-points): 2 s on 4 vCPUs (Intel Xeon).", "Together these used 8.6 vCPU-hours."]}}